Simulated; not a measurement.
{"formula": "Au3NbTe2Se2", "space_group": "Cmm2", "property": "band gap", "method": {"name": "HSE06, without phonons or spin–orbit coupling, but for the values that name the coupling", "program": "dft", "known_error": "In our tests on 150 semiconductors to which it gave 1 to 4 eV, HSE06 missed the measured gap by 0.3 eV on average, and was up to about 1 eV too narrow in ionic ones."}, "notes": ["HSE06's band edges were sought on its k-mesh, at points where the ground state's bands lie at or near their edges, and where its own levels pointed to a narrower gap. So a place that symmetry doesn't fix is usually taken from those bands, and is only rough.", "The change that spin–orbit coupling makes to the gap is from HSE06 made self-consistent with it.", "In our tests on 16 gaps under 4 eV, HSE06 with the coupling was 0.2 eV narrower than measured on average, and it can be 1 eV narrower in an ionic crystal.", "Coordinates of k are in the reciprocal axes of the conventional cell."], "structure": {"cell": {"a": 8.468, "b": 8.817, "c": 6.085}, "sites": [["Au", "2a", 0, 0, 0], ["Au", "4c", 0.25, 0.25, 0.4862], ["Nb", "2a", 0, 0, 0.495], ["Te", "4d", 0.2668, 0, 0.2345], ["Se", "4e", 0, 0.2304, 0.7309]], "relaxed_in": "r²SCAN+rVV10", "starting_structure": "a calculated one from the Open Quantum Materials Database"}, "values": {"band_gap_eV": 1.53, "gap_type": "indirect", "valence_top_at": "zone-boundary point k = (0, 1, 0.5)", "conduction_bottom_at": "Γ", "least_direct_gap_eV": 1.87, "least_direct_gap_at": "near k = (0, 1, 0.32)", "band_gap_with_spin_orbit_eV": 1.46, "least_direct_gap_with_spin_orbit_eV": 1.84}, "ground_state": {"method": "r²SCAN+rVV10", "program": "dft", "energy_above_hull_meV_per_atom": 129, "band_gap_eV": 1.0, "band_gap_with_spin_orbit_eV": 0.96, "magnetic_order": "none"}, "run_times": {"this_property": ["HSE06 single point with band energies, 2 runs (8 atoms): 19 s (3×3×3 k-mesh, bands at 2 k-points) and 57 s (105 k-points, bands at 7 k-points) on 16 vCPUs (AMD EPYC).", "HSE06+SOC single point with band energies (8 atoms, 3×3×3 k-mesh, bands at 2 k-points): 2.4 min on 16 vCPUs (AMD EPYC).", "Together these used 59 vCPU-minutes."]}}